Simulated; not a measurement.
{"formula": "Rb2UPuO6", "space_group": "Fm-3m", "property": "relaxed structure and formation energy", "method": {"name": "r²SCAN+U (U = 1 eV on uranium and 1 eV on Pu)", "program": "dft", "known_error": "On 18 oxides and halides of Np and Pu in our tests, each left out of the fit of its elements' energies, it missed measured formation enthalpies by 0.04 eV per atom on average, but, partly against estimated enthalpies, it put some halides 0.05 to 0.27 too low."}, "notes": ["A learned potential took the relaxation's first steps, and DFT finished it. No distortion of lower symmetry was looked for, except any that an order of spins or orbitals brings, so the crystal may be unstable against one.", "The values with spin–orbit coupling rest on a further run, with no atom moved and the spins started along c. All the others leave it out.", "The hull is built from a list of measured and predicted phases of these elements, in the same method. Most of those were relaxed by a learned potential and then loosely by DFT, which in a few left the potential's cell as it was.", "The energies of the metals with a U, and of O₂, F₂ and Cl₂, each have a shift that is fitted to measured formation enthalpies.", "The density takes Pu's mass number as 244.", "The formation energy is relative to bcc Rb, uranium's fitted energy, Pu's fitted energy and O₂'s fitted energy.", "Our list of phases has no other structure of this formula, so none was compared.", "The moments on plutonium are the spins alone, without the orbital moment, which opposes the spin and is usually as large or larger. The real moments on plutonium, and their order, may be quite different, or they may vanish.", "Uranium and plutonium have no stable isotopes, so this crystal is radioactive.", "The formation energy isn't corrected for spin–orbit coupling.", "In our tests on UO₂, CeO₂ and CeF₃, the gap in r²SCAN+U was about 1 to 3 eV too narrow (against the measured gaps in Chen and Kaltsoyannis, J. Phys. Chem. C 126, 11426, 2022; Lukens et al., Chemical Science, 2023; and Itoh et al., Journal of Luminescence, 2009).", "With spin–orbit coupling a gap in r²SCAN+U is usually too narrow, so it needn't be nearer the real one than the gap without.", "r²SCAN+U can choose the wrong magnetic order, or give one to a crystal that really has none."], "caution": "Some of these results are doubtful; see the notes after them.", "structure": {"cell": {"a": 8.678}, "sites": [["Rb", "8c", 0.25, 0.25, 0.25], ["U", "4a", 0, 0, 0], ["Pu", "4b", 0.5, 0.5, 0.5], ["O", "24e", 0.2414, 0, 0]], "relaxed_in": "r²SCAN+U (U = 1 eV on uranium and 1 eV on Pu)", "before_relaxation": {"source": "a calculated one from the Alexandria database", "space_group": "Fm-3m", "cell": {"a": 8.7}, "sites": [["Rb", "8c", 0.25, 0.25, 0.25], ["U", "4a", 0, 0, 0], ["Pu", "4b", 0.5, 0.5, 0.5], ["O", "24e", 0.243, 0, 0]]}}, "values": {"formation_energy_eV_per_atom": -2.996, "energy_above_hull_meV_per_atom": 55, "band_gap_eV": 1.56, "gap_is_direct": false, "least_direct_gap_eV": 1.71, "density_g_per_cm3": 7.61, "volume_Å3_per_atom": 16.34, "magnetic_order": "ferromagnetic", "kind_of_order_is_decided_in_this_method": true, "net_moment_μB_per_formula_unit": 4.0, "band_gap_with_spin_orbit_eV": 1.34, "dimensions_of_bonding": 3, "is_polar": false, "nearest_neighbours_Å": {"U–O": 2.09, "Pu–O": 2.24, "Rb–O": 3.07}, "neighbours": {"Rb": "12 O at 3.07 Å [RbO₁₂ cuboctahedron]", "U": "6 O at 2.09 Å [UO₆ octahedron]", "Pu": "6 O at 2.24 Å [PuO₆ octahedron]", "O": "1 U at 2.09 Å, 1 Pu at 2.24 Å and 4 Rb at 3.07 Å"}, "shortest_distances_of_other_pairs_Å": {"Rb–U": 3.76, "Rb–Pu": 3.76}, "lowest_mixture_of_other_formulas": [{"formula": "Rb2UO4", "space_group": "I4/mmm", "share_of_atoms": 0.7, "formation_energy_eV_per_atom": -2.81, "structure_is_from": "the Materials Project"}, {"formula": "PuO2", "space_group": "Fm-3m", "share_of_atoms": 0.3, "formation_energy_eV_per_atom": -3.613, "structure_is_from": "the Materials Project"}], "energy_above_that_mixture_meV_per_atom": 55}, "notes_on_the_results": {"notes": ["Through its 6 O, U shares corners with 6 Pu. Through its 6 O, Pu shares corners with 6 U. That count leaves out Rb.", "An order of the f orbitals strains the crystal by up to 0.5% and shifts atoms by up to 0.01 Å, which is averaged out in the structure that is given.", "Occupations of the f shells' natural orbitals, out of 1 for each spin, with U = 1 eV on Pu and 1 eV on uranium: U, majority 0.29, 0.27 × 2, 0.15 × 3, 0.00 and minority 0.28 × 3, 0.13 × 3, 0.00; Pu, majority 0.99, 0.98 × 3, 0.16 × 2, 0.11 and minority 0.12 × 2, 0.11, 0.04 × 3, 0.00. These 5f orbitals are found without spin–orbit coupling, which would mix them, so the real states are combinations of them.", "The electrons with a U may settle in several states, and this is the lowest that a search found in this cell. The orbitals with a U have less symmetry than the starting structure, and the atoms were free to follow.", "The band gap is indirect, from X to Γ. Both edges of the gap belong to the majority spin. The least direct gap within one spin lies at X."]}, "run_times": {"relaxation_and_ground_state": ["The learned potential PET-OMat, first guess at the structure, which DFT may not use (10 atoms): 7 s on 4 vCPUs (AMD EPYC).", "r²SCAN+U single point, 11 runs (spin-polarised): from 8 s (10 atoms, 4×4×4 k-mesh) to 74 s (20 atoms, 32 k-points, light settings) on 4 vCPUs (Intel Xeon), summing to 5.4 min.", "r²SCAN+U single point (40 atoms, 16 k-points, spin-polarised, light settings): 76 s on 16 vCPUs (Intel Xeon).", "r²SCAN+U search for the lowest filling of the orbitals, 3 runs (10 atoms, 16 k-points, spin-polarised, light settings): 8 to 69 s each on 4 vCPUs (Intel Xeon), summing to 2.3 min.", "r²SCAN+U relaxation, 3 runs (10 atoms, 4×4×4 k-mesh, spin-polarised): from 53 s (4 steps) to 89 s (7 steps) on 4 vCPUs (Intel Xeon), summing to 3.7 min.", "r²SCAN+U relaxation, 4 runs (spin-polarised, 2 steps): from 28 s (10 atoms, 6×6×6 k-mesh) to 16 min (40 atoms, 128 k-points) on 16 vCPUs (Intel Xeon), summing to 23 min.", "r²SCAN+U single point with band energies, 3 runs (10 atoms, 8×8×8 k-mesh, spin-polarised): from 33 s (bands at 11 k-points) to 61 s (bands at 20 k-points) on 16 vCPUs (Intel Xeon), summing to 2.1 min.", "r²SCAN+U single point with band energies (10 atoms, 50 k-points, bands at 10 k-points, spin-polarised): 27 s on 4 vCPUs (Intel Xeon).", "r²SCAN+U+SOC single point with band energies (10 atoms, 50 k-points, bands at 10 k-points): 3.4 min on 4 vCPUs (Intel Xeon).", "r²SCAN+U+SOC single point with band energies (10 atoms, 50 k-points, with a search for the band edges over many further k-points): 2.0 min on 16 vCPUs (Intel Xeon).", "Together these used 8.5 vCPU-hours."]}}